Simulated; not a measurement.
{"formula": "La2TiVN5", "space_group": "Cmc2_1", "property": "surface energy and band edges", "of": {"face": "(1 0 0)", "termination": "La2TiVN5, with La2TiVN5 at 1.66 Å beneath it as cut"}, "method": {"name": "r²SCAN on a slab, with HSE06 for the band edges that are marked so", "program": "dft", "known_error": "In our tests on ten faces, ionisation energies were on average 0.4 eV off in HSE06 and 0.8 in r²SCAN, and up to 1.1 and 1.7 too low (MgO), and seven faces' affinities 0.3 and 0.4 eV off on average, and up to 0.9 and 1.2; the surface energy is untested."}, "notes": ["The cut breaks 16.2 La–N (2.51 to 2.87 Å), 5.4 Ti–N (2.08 to 2.28 Å) and 2.7 V–N (1.87 Å) bonds per nm², for the two new faces together.", "The slab is bare and stoichiometric. A learned potential (PET-OMat) chose its cut and starting positions, from which r²SCAN relaxed it, with its middle held. A reconstruction may have been missed."], "values": {"surface_energy_J_per_m2": 1.58, "ionisation_energy_eV": 3.4, "electron_affinity_eV": 2.36, "ionisation_energy_hse06_eV": 3.69, "electron_affinity_hse06_eV": 2.1, "gap_at_face_eV": 1.04, "tensile_surface_stress_averaged_over_directions_N_per_m": 0.9, "outer_atoms_move_out_from_slab_middle_A": {"N": {"least": -0.43, "greatest": 0.11}, "La": -0.05, "Ti": -0.59, "V": -0.05}}, "structure": {"cell": {"a": 3.32, "b": 14.193, "c": 10.419}, "sites": [["La", "4a", 0, 0.1173, 0], ["La", "4a", 0, 0.1345, 0.358], ["Ti", "4a", 0, 0.21, 0.6479], ["V", "4a", 0, 0.4431, 0.2375], ["N", "4a", 0, 0.0399, 0.6583], ["N", "4a", 0, 0.2924, 0.0272], ["N", "4a", 0, 0.3231, 0.2909], ["N", "4a", 0, 0.3386, 0.6711], ["N", "4a", 0, 0.4979, 0.8839]], "relaxed_in": "r²SCAN", "starting_structure": "a calculated one from the Alexandria database", "slab": {"atoms": 198, "thickness_A": 18.3, "surface_cell": {"a": 10.42, "b": 14.19, "gamma": 90.0}}}, "ground_state": {"method": "r²SCAN", "program": "dft", "energy_above_hull_meV_per_atom": 27, "magnetic_order": "none"}, "notes_on_the_results": {"notes": ["Relaxing forms new V–N bonds of 1.90 Å in place of severed ones.", "The remaining notes are on the crystal's structure and ground state.", "At its size, the gap in r²SCAN is typically 20 to 40% too narrow, by our tests, and can be under half the real one."]}, "run_times": {"this_property": ["The learned potential PET-OMat, first guess at the structure, which DFT may not use (18 atoms): 8 s on 4 vCPUs (Intel Xeon).", "The learned potential PET-OMat, screening and relaxations of candidate slabs, 4 runs (at most 128 atoms): from 57 s (1 face) to 6.1 min (13 faces) on 16 vCPUs, summing to 13 min.", "r²SCAN relaxation in a fixed cell, 4 runs (cell with vacuum): from 20 s (36 atoms, 10 k-points, 8 steps) to 7.3 min (198 atoms, 4 k-points, 9 steps) on 16 vCPUs, summing to 10 min.", "r²SCAN single point, 6 runs: from 27 s (18 atoms, 56 k-points) to 86 s (36 atoms, 14 k-points, cell with vacuum) on 4 vCPUs (Intel Xeon), summing to 4.0 min.", "r²SCAN single point, 14 runs: from 12 s (36 atoms, 40 k-points) to 4.4 min (54 atoms, 85 k-points, cell with vacuum) on 16 vCPUs, summing to 26 min.", "r²SCAN single point with band energies, 2 runs (cell with vacuum): 61 s (54 atoms, 14 k-points, bands at 23 k-points) and 12 min (198 atoms, 4 k-points, bands at 12 k-points) on 16 vCPUs (Intel Xeon).", "r²SCAN single point with band energies, 2 runs (18 atoms, bands at 1 k-point): 20 s (40 k-points) and 22 s (81 k-points) on 4 vCPUs (Intel Xeon).", "HSE06 single point with band energies (18 atoms, 81 k-points, bands at 2 k-points): 91 s on 16 vCPUs (Intel Xeon).", "HSE06 single point, 2 runs (cell with vacuum): 97 s (36 atoms, 8 k-points) and 3.8 min (126 atoms, 2 k-points) on 16 vCPUs (Intel Xeon).", "Together these used 19 vCPU-hours.", "These runs were for 5 cuts of its faces together."]}}